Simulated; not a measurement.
{"formula": "VWCr14", "space_group": "Cmmm", "property": "magnetocrystalline anisotropy and orbital moments", "method": {"name": "r²SCAN with spin–orbit coupling, in the projected form, by second variation, summed by tetrahedra, without the spins' canting", "program": "dft", "known_error": "On 20 ferromagnetic metals in our tests, given their measured structures and orders, it had the measured easy direction for 16 and the anisotropy constant within a factor of two for 10, but another order can reverse its sign. r²SCAN has no unique form for spins that can tilt. On 60 random magnets with small cells, in the DFT code but with smearing, older PAW data and coarser k-meshes, the spin–orbit part in its multicollinear form, which we trust less, differed from the projected form's by a median of 21%, and had the other sign for 6."}, "notes": ["With so heavy an element, second variation can be a third off a self-consistent result.", "The anisotropy is for 0 K, and includes the dipolar energy. We haven't tested the orbital moments against measurements.", "The remaining notes are on the crystal's structure and ground state.", "r²SCAN puts the magnetic metals Cr, Fe and Co too low in energy beside many of their compounds, so one that has been made can seem unstable, most of all where that element is among its competing phases.", "The magnetic orders were compared without spin–orbit coupling, which is strong on W, and can change which is lowest.", "r²SCAN can give a metal moments that are too large, or that the real one lacks, and can choose the wrong order.", "r²SCAN's large moments on Cr made several metals' volumes over 5% too large in our tests."], "structure": {"cell": {"a": 5.937, "b": 8.405, "c": 8.406}, "sites": [["V", "2a", 0, 0, 0], ["W", "2b", 0.5, 0, 0], ["Cr", "2c", 0.5, 0, 0.5], ["Cr", "2d", 0, 0, 0.5], ["Cr", "4e", 0.25, 0.25, 0], ["Cr", "4f", 0.25, 0.25, 0.5], ["Cr", "8n", 0, 0.2492, 0.2527], ["Cr", "8o", 0.2492, 0, 0.2511]], "relaxed_in": "r²SCAN", "starting_structure": "a calculated one from the Alexandria database"}, "values": {"anisotropy_constant_MJ_per_m3": 0.48, "anisotropy_energy_meV_per_magnetic_atom": 0.042, "easy_axis": "c", "hard_axis": "b", "direction_is_clear_of_the_k_point_error": true, "orbital_moments_μB": {"spins along c": {"V": -0.029, "W": -0.027, "Cr1": -0.011, "Cr2": -0.01, "Cr3": -0.018, "Cr4": -0.011, "Cr5": -0.011, "Cr6": -0.012}, "spins along a": {"V": -0.022, "W": -0.029, "Cr1": -0.01, "Cr2": -0.01, "Cr3": -0.016, "Cr4": -0.011, "Cr5": -0.013, "Cr6": -0.014}}}, "ground_state": {"method": "r²SCAN", "program": "dft", "energy_above_hull_meV_per_atom": 44, "magnetic_order": "ferrimagnetic"}, "notes_on_the_results": {"notes": ["In the calculated order, spins are opposed in all of the Cr4–Cr5 pairs at 2.55 Å and in all of the Cr2–Cr6 pairs at 2.56 Å. An element's sites are numbered as they come in the structure. The real crystal's pattern can be another.", "Spin–orbit coupling is added to the collinear state by second variation. In r²SCAN the spin moments within atomic spheres are V −1.67, W −0.80, Cr1 −2.52, Cr2 −2.50, Cr3 2.07, Cr4 2.48, Cr5 −2.52, Cr6 2.28 μB. The magnetic atoms are taken to be those of V, Cr1, Cr2, Cr3, Cr4, Cr5 and Cr6.", "The easiest direction is c. Spins along a cost 0.042 meV per magnetic atom more, and along b, the hardest, 0.098. The barrier between the first two is K = 0.48 MJ/m³, to within about 0.04 from the k-points and how they are summed.", "In meV per magnetic atom, the energy along a less that along c is made of +0.041 from spin–orbit coupling in second variation with smearing, +0.001 from removing the smearing and +0.000 from the dipolar fields between the atoms (without a sample's shape). Half the change in each element's spin–orbit energy is V −0.006, W +0.024, Cr +0.020. That splits what two elements cause together equally between them, and would add up to the first part if second order were exact.", "Orbital moments are means over a site's atoms, projected on orthogonalised (Löwdin) atomic orbitals, in second variation, and positive where parallel to the atom's spin.", "The dipolar part is summed over the spin density of the run without spin–orbit coupling. It leaves out each atom's field on itself, taking an atom to be all the points that lie nearest to it.", "In its projected form, r²SCAN sees the spin density only along the direction that is being tested, so a tilt of the spins away from that direction has no exchange field. Symmetry lets the spins cant when they lie along some of these directions. The projected form leaves out the energy of that canting, which can exceed the whole anisotropy, and reverse its sign.", "The finest k-mesh has 6,615 points. The directions' energies are summed on it by tetrahedra, which have no smearing but converge more slowly with the k-mesh. The density, the spin and orbital moments and the elements' shares have a Gaussian smearing of 0.1 eV. The PAW data and the cutoff, of 528 eV, are the defaults of the DFT code."]}, "run_times": {"this_property": ["r²SCAN single point (16 atoms, 245 k-points, spin-polarised): 67 s on 8 vCPUs (Intel Xeon).", "NumPy and SciPy, dipolar sum over the spin density: 12 s on 8 vCPUs (Intel Xeon).", "r²SCAN single point with force-theorem magnetic anisotropy, continued from the converged state, 2 runs (16 atoms, 245 k-points, spin-polarised): 14 min (1,960-point k-mesh for the non-self-consistent bands) and 29 min (6,615-point k-mesh for the non-self-consistent bands) on 8 vCPUs (Intel Xeon).", "Together these used 5.9 vCPU-hours."]}}